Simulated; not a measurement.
{"formula": "ScTaNi2Pt4", "space_group": "Pmm2", "property": "magnetic ground state among collinear orders", "method": {"name": "r²SCAN", "program": "dft", "known_error": "On metals of V to Ni other than oxides and halides in our tests, it told rightly whether a magnet has a net moment or is an antiferromagnet in 82 of 96, made strong magnets' net moments 14% too large on average, and gave moments to 13 of 22 that have no magnetic order. Its competing phases and elements may have used any of our builds. Put on one zero, their energies agreed within 0.13 meV per atom in nine of ten, but about one magnetic run in fifty ended in another state."}, "notes": ["The moments are spins alone, and a site's is that within a sphere whose radius is about 0.4 of its atom's shortest bond.", "A label such as Ni1 counts that element's sites, in the structure's order.", "The values with spin–orbit coupling rest on a further run, with no atom moved and the spins started along c. All the others leave it out.", "Plain r²SCAN's moments in the antiferromagnetic metals that we tested were about right where the measured ones are large, but 1 to 2 μB too high where those are about 2 μB or less. Plain r²SCAN also gives moments, small or large, to many metals that have no magnetic order."], "caution": "Some of these results are doubtful; see the notes after them.", "structure": {"cell": {"a": 4.411, "b": 5.5, "c": 4.852}, "sites": [["Sc", "1a", 0, 0, 0], ["Ta", "1d", 0.5, 0.5, 0.3128], ["Ni", "1b", 0, 0.5, 0.983], ["Ni", "1c", 0.5, 0, 0.3507], ["Pt", "2g", 0, 0.249, 0.4816], ["Pt", "2h", 0.5, 0.2554, 0.8337]], "relaxed_in": "r²SCAN", "starting_structure": "a calculated one from the Open Quantum Materials Database"}, "values": {"magnetic_order": "antiferromagnetic", "kind_of_order_is_decided_in_this_method": false, "net_moment_μB_per_formula_unit": 0.0, "site_moments_μB": {"Ni1": [0.44, -0.44], "Ni2": [0.45, -0.45], "Pt1": [0.06, -0.06], "Pt2": [0.05, -0.05]}, "with_spin_orbit": {"sizes_of_spin_moments_μB": {"Ni": 0.49}}, "without_it_on_the_same_k_points": {"sizes_of_spin_moments_μB": {"Ni": 0.5}}, "list_of_orders": [{"order": "the ground state's order (spins opposed in all of the Ni1–Ni2 pairs at 3.95 Å, none of the Ni1–Ni1 pairs at 4.40 Å and none at 5.51 Å)", "energy_meV_per_magnetic_atom": -3.8}, {"order": "no moments", "energy_meV_per_magnetic_atom": 0}]}, "ground_state": {"method": "r²SCAN", "program": "dft", "energy_above_hull_meV_per_atom": 56}, "notes_on_the_results": {"notes": ["By their coarse meshes of k-points, the list's energies can be several meV off.", "The magnetic order is undecided, since the lowest states are too close to rank with confidence. The values are for one of them. Spins are opposed in all of the Ni1–Ni2 pairs at 3.95 Å and in none of the Ni1–Ni1 pairs at 4.41 Å. The spins form (001) layers 1.8 to 3.1 Å apart, two up and two down. Only some starts reach its moments, and DFT often gives such a metal moments that the real one lacks, so this one's may not be real.", "This is the lowest state found from 13 collinear starts. The list's distances and energies, per Ni, are from rougher runs with fewer k-points, on the structure relaxed from parallel spins. With the two compared states relaxed and with the full k-points, this state lies 2.8 meV per Ni below the state without moments."]}}